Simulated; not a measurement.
{"formula": "HfTi2NiPd3As4", "space_group": "Pm", "property": "electric field gradients and quadrupole couplings", "method": {"name": "r²SCAN", "program": "our DFT code", "known_error": "In our tests on 74 crystals, 83 quadrupole couplings of various elements lay typically 10% from the measured ones, and within 25% four times in five, though small ones can be far off."}, "notes": ["The gradients are for atoms at rest. Vzz is the tensor's principal value of largest size. A coupling is the size of eQVzz/h, for the isotope's tabulated quadrupole moment Q (Stone, IAEA, INDC(NDS)-0833, 2021). A site's number counts its element's sites in the structure's order.", "Spin–orbit coupling is left out, which can move the gradients at and beside Hf. In our tests it moved some heavy elements' by next to nothing, and Bi's in Bi₂Se₃ by over half.", "The gradient at Ni is less sure than the known error says. In our repeats of gradients over 0.3 × 10²¹ V/m² that passed our other checks, our DFT code's and VASP's sizes differed by over a quarter at 17 of 48 sites of Ni and 12 of 44 of Ir, against 4% of all others."], "caution": "Some of these results are doubtful; see the notes after them.", "structure": {"cell": {"a": 6.408, "b": 3.819, "c": 7.434, "beta": 90.05}, "sites": [["Hf", "1a", 0, 0, 0], ["Ti", "1b", 0.0786, 0.5, 0.6195], ["Ti", "1b", 0.5673, 0.5, 0.4885], ["Ni", "1b", 0.1683, 0.5, 0.2531], ["Pd", "1a", 0.3796, 0, 0.7382], ["Pd", "1a", 0.9145, 0, 0.3695], ["Pd", "1b", 0.6758, 0.5, 0.8728], ["As", "1a", 0.3096, 0, 0.4027], ["As", "1a", 0.7918, 0, 0.678], ["As", "1b", 0.2828, 0.5, 0.9449], ["As", "1b", 0.7606, 0.5, 0.1943]], "relaxed_in": "r²SCAN", "starting_structure": "a calculated one from the Open Quantum Materials Database"}, "values": {"sites": {"Hf": {"Vzz_1e21_V_per_m2": 10.8, "asymmetry": 0.97, "isotope": "177Hf", "quadrupole_coupling_size_MHz": 878, "highest_NQR_line_MHz": 169}, "Ti1": {"Vzz_1e21_V_per_m2": -1.52, "asymmetry": 0.36, "isotope": "49Ti", "quadrupole_coupling_size_MHz": 9.06, "highest_NQR_line_MHz": 1.92}, "Ti2": {"Vzz_1e21_V_per_m2": -2.64, "asymmetry": 0.18, "isotope": "49Ti", "quadrupole_coupling_size_MHz": 15.8, "highest_NQR_line_MHz": 3.37}, "Ni": {"Vzz_1e21_V_per_m2": -1.82, "asymmetry": 0.85, "isotope": "61Ni", "quadrupole_coupling_size_MHz": 7.14, "highest_NQR_line_MHz": 3.97}, "Pd1": {"Vzz_1e21_V_per_m2": null}, "Pd2": {"Vzz_1e21_V_per_m2": null}, "Pd3": {"Vzz_1e21_V_per_m2": null}, "As1": {"Vzz_1e21_V_per_m2": 9.53, "asymmetry": 0.59, "Vzz_axis": "along c (towards a neighbouring Pd)", "isotope": "75As", "quadrupole_coupling_size_MHz": 71.7, "highest_NQR_line_MHz": 37.9}, "As2": {"Vzz_1e21_V_per_m2": 4.68, "asymmetry": 0.87, "Vzz_axis": "at 28° to its shortest bond (to Pd)", "isotope": "75As", "quadrupole_coupling_size_MHz": 35.2, "highest_NQR_line_MHz": 19.7}, "As3": {"Vzz_1e21_V_per_m2": -4.02, "asymmetry": 0.3, "Vzz_axis": "along b", "isotope": "75As", "quadrupole_coupling_size_MHz": 30.2, "highest_NQR_line_MHz": 15.3}, "As4": {"Vzz_1e21_V_per_m2": -12.6, "asymmetry": 0.95, "Vzz_axis": "towards a neighbouring Ti", "isotope": "75As", "quadrupole_coupling_size_MHz": 94.8, "highest_NQR_line_MHz": 54.0}}}, "ground_state": {"method": "r²SCAN", "program": "our DFT code", "energy_above_hull_meV_per_atom": 32, "magnetic_order": "none"}, "notes_on_the_results": {"notes": ["In 10²¹ V/m², Vzz comes out as +1.79 (asymmetry 0.59) at Pd1, +2.34 (asymmetry 0.58) at Pd2 and −3.35 (asymmetry 0.23) at Pd3. That isn't given as a value, since it's what is left of large parts that cancel, on which our codes have disagreed.", "By Löwdin's projections, As1's p orbital along the axis of Vzz holds 1.22 electrons, and the two across it 1.32 each on average; As2's p orbital along the axis of Vzz holds 1.29 electrons, and the two across it 1.32 each on average; As4's p orbital along the axis of Vzz holds 1.34 electrons, and the two across it 1.22 each on average. These counts move charge from anions to cations, so they compare only between sites with like neighbours, and to about 0.03 electron. In our tests an imbalance of under 0.2 electron followed the gradient poorly.", "At Hf, Ti1, Ti2 and Ni, a coarser mesh of k-points may change the gradient by up to a quarter, or by 0.04 × 10²¹ V/m² where it is small.", "Where the asymmetry is near 1, Vzz's sign and axis say little.", "The remaining notes are on the crystal's structure and ground state.", "The ground state's bands, in r²SCAN, touch or overlap only slightly, and that functional can close a real gap."]}, "run_times": {"this_property": ["Our DFT code, r²SCAN single point with electric field gradients, 2 runs (11 atoms): 35 s (480 k-points) and 57 s (1,008 k-points) on 16 vCPUs (AMD EPYC).", "Our DFT code, r²SCAN single point (11 atoms, 480 k-points): 38 s on 16 vCPUs (AMD EPYC).", "Together these used 35 vCPU-minutes."]}}